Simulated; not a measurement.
{"formula": "La2Ni4Cu5", "space_group": "Fmmm", "property": "orbital make-up of the electronic states", "method": {"name": "r²SCAN, with Löwdin's projections of the states", "program": "our DFT code", "known_error": "In our tests on 61 crystals, our DFT code and VASP agreed within 0.05 eV on a centre and 1 point on a share nine times in ten, but another choice of orbitals often changes a share by 10 to 60% of itself, and typically moves a centre by 0.1 eV, or by 0.3 for an early metal's d and 0.7 for a metal's p."}, "notes": ["Our DFT code projects the states on free atoms' orbitals, made orthogonal by Löwdin's method, and our own script averages over energy, so counts and shares are approximate.", "A shell's centre is the mean energy of the middle 80% of its filled states, over all its element's atoms, and its marks are the means around their 10% and 90% points. Its count includes its share of the bonds, so a formally empty shell has one too.", "Energies are from the Fermi level, and states are counted down to −12 eV, or −17 for La 5d. A shell may have gaps between its marks, so its centre is a mean and needn't be a level. Weight in a distant band can pull a mark far out, and the centre too.", "Densities of states are of both spins, and are converged to about 5%, except beside narrow peaks and in dips. Those at the Fermi level are averaged over about 0.1 eV, so beside a steep edge they take in its tail.", "The rest of the states lies in shells that aren't named, such as most elements' outer s, or in no orbital, as between the atoms. Most metals' empty p shells aren't projected on, so their neighbours' counts and shares take in part of that weight.", "The d shell of La is wide enough to take in part of the neighbours' states, so its weight in the filled states and at the Fermi level can be too high.", "The f shell of La is empty in the free atom, so its count is mixed in from other states, and its weight in the filled states and at the Fermi level depends much on the projection."], "structure": {"cell": {"a": 4.917, "b": 8.799, "c": 15.903}, "sites": [["La", "8i", 0, 0, 0.3633], ["Ni", "16m", 0, 0.169, 0.125], ["Cu", "4a", 0, 0, 0], ["Cu", "8e", 0.25, 0.25, 0], ["Cu", "8f", 0.25, 0.25, 0.25]], "relaxed_in": "r²SCAN", "starting_structure": "a calculated one from the Alexandria database"}, "values": {"filled_shells": {"La 5d": {"electrons_per_atom": 2.5, "centre_eV": -2.7, "lower_mark_eV": -5.1, "upper_mark_eV": -0.5}, "La 4f": {"electrons_per_atom": 0.2, "centre_eV": -1.79, "lower_mark_eV": -3.8, "upper_mark_eV": -0.5}, "Ni 3d": {"electrons_per_atom": 8.9, "centre_eV": -1.45, "lower_mark_eV": -3.2, "upper_mark_eV": -0.6}, "Cu 3d": {"electrons_per_atom": 9.7, "centre_eV": -3.15, "lower_mark_eV": -4.1, "upper_mark_eV": -1.7}}, "states_at_the_fermi_level_per_eV_per_atom": 0.42, "mean_states_per_eV_per_atom_in_ranges_from_the_fermi_level": {"−1.5 to 0 eV": 1.76, "−0.3 to 0 eV": 0.51, "0 to 0.3 eV": 0.46, "0 to 1.5 eV": 0.53}, "shares_at_the_fermi_level_percent": {"Ni 3d": 34, "La 5d": 21, "Cu 3d": 11, "La 4f": 2, "the rest": 32}, "states_at_the_fermi_level_per_eV_per_atom_of_its_element": {"La 5d": 0.5, "La 4f": 0.046, "Ni 3d": 0.4, "Cu 3d": 0.1}}, "ground_state": {"method": "r²SCAN", "program": "our DFT code", "energy_above_hull_meV_per_atom": 78, "magnetic_order": "none"}, "notes_on_the_results": {"notes": ["Within 1.5 eV of the Fermi level the density of states, per eV and atom and averaged over about 0.1 eV, is highest (3.17) at −1.10 eV. It stays above half of that from −1.48 to −0.53 eV. Within 1.5 eV of the Fermi level it is lowest (0.40) at +0.05 eV."]}, "run_times": {"this_property": ["Our DFT code, r²SCAN single point with density of states (11 atoms, 9×9×9 k-mesh, 16×16×16 k-mesh for the density of states): 84 s on 16 vCPUs (Intel Xeon)."]}}